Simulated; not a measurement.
{"formula": "Cu2HgSnTeSe3", "space_group": "Cm", "property": "dielectric response", "method": {"name": "r²SCAN perturbation theory for the field, and r²SCAN+rVV10 finite displacements for the vibrations, at 0 K", "program": "dft", "known_error": "In our tests against measurements, in r²SCAN, electronic permittivities were typically 5% off (81 crystals)."}, "notes": ["HSE06, or a U, can also open a gap in a crystal that is really a metal, and an insulator's response then doesn't apply to it.", "The remaining notes are on the crystal's structure and ground state.", "The ground state's two gaps alone don't show whether spin–orbit coupling has inverted the bands.", "r²SCAN+rVV10 puts Cu's and Ag's filled d levels too high, so such a compound's gap is typically 0.6 to 1.1 eV too narrow, and can close."], "values": {"static_permittivity": null, "electronic_permittivity": null, "ionic_permittivity": null, "refractive_index": null, "principal_refractive_indices": null, "birefringence": null, "reflectance_below_the_gap": null, "electronic_polarisability_Å3_per_formula_unit": null, "static_permittivity_tensor": null, "electronic_permittivity_tensor": null, "born_charges_e": null, "infrared_active_frequencies_cm-1": null, "permittivity_that_each_adds": null, "other_optical_frequencies_cm-1": null, "highest_polar_longitudinal_frequency_cm-1": null}, "structure": {"cell": {"a": 8.395, "b": 8.381, "c": 7.148, "beta": 125.47}, "sites": [["Cu", "4b", 0, 0.2364, 0], ["Hg", "2a", 0.4913, 0, 0.4813], ["Sn", "2a", 0.9774, 0, 0.4819], ["Te", "2a", 0.381, 0, 0.7805], ["Se", "2a", 0.8843, 0, 0.7687], ["Se", "4b", 0.3508, 0.2574, 0.2052]], "relaxed_in": "r²SCAN+rVV10", "starting_structure": "a calculated one from the Open Quantum Materials Database"}, "ground_state": {"method": "r²SCAN+rVV10", "program": "dft", "energy_above_hull_meV_per_atom": 30, "magnetic_order": "none"}, "notes_on_the_results": {"notes": ["No permittivity is given. In r²SCAN+rVV10 the crystal has no gap, so it screens a steady field completely.", "The crystal has no gap in r²SCAN+rVV10, and a separate run found one of 0.29 eV in HSE06. Band gap in HSE06, with spin–orbit coupling: 0.19 eV, against 0.29 eV without it."]}}